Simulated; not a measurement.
{"formula": "ScZrCu", "space_group": "Fmmm", "property": "optical response and colour of a metal", "method": {"name": "r²SCAN", "program": "dft", "known_error": "In our tests on 21 metals, its reflectance near 633 nm missed the measured one by 4 percentage points in the median, but by 19 to 28 in copper, TiN and AuAl₂, and in an earlier test by 38 in VN."}, "notes": ["The spectrum is that of independent particles, without local fields or spin–orbit coupling. The free electrons' damping isn't calculated, but taken as 0.1 eV. The transitions between bands are smeared by 0.1 eV, and their lifetimes, which would smooth peaks and dips, are left out.", "A reflectance is a flat surface's at normal incidence, and the colour is that of its mirror reflection in daylight. They and ε are means over polarisations. The film is free-standing and has that mean ε, and the sunlight is AM1.5G. The sphere is far smaller than the wavelength, and a value for a range is a mean over photon energy. The dip is the lowest clear local minimum from 390 to 750 nm, and its place is only rough.", "r²SCAN puts the filled d bands of Cu too high, so any transitions from them begin too low, in a true metal by some tenths of an eV.", "The lowest plasmon is taken as the first energy at which ε₁ rises through zero with an ε₂ under 2, or under 5 if that zero is sharp. The strongest peak of energy loss can lie far higher. Over 8 eV ε₁ often grazes zero, so the plasmon can be many eV wide, and another zero could have counted. Its energy hasn't been tested against measurement."], "values": {"unscreened_plasma_energy_of_free_electrons_eV": 2.64, "least_unscreened_plasma_energy_over_polarisations_eV": 2.32, "polarisation_of_plasmon_and_onset": "along a", "lowest_plasmon_eV": 14.04, "interband_onset_eV": null, "reflectance_percent": {"450 nm": 54, "550 nm": 60, "633 nm": 71, "650 nm": 71}, "permittivity_at_633_nm": {"ε1": -14, "ε2": 22}, "dip_in_reflectance": {"wavelength_nm": 420, "reflectance_percent": 50}, "interband_ε2": {"0.5 eV": 54, "0.75 eV": 71, "1 eV": 71, "1.25 eV": 51, "1.5 eV": 39, "2 eV": 20, "3 eV": 12, "5 eV": 7.0}, "plasmonic_quality_−ε1/ε2_at_633_nm": 0.64, "colour_CIELAB": {"L*": 83, "a*": 4, "b*": 8, "C*": 9}, "sunlight_absorbed_by_an_opaque_piece_percent": 35, "daylight_through_a_10_nm_film_percent": 25, "width_of_hyperbolic_range_eV": 0.0, "absorption_of_a_small_sphere_in_water_um2_per_um3": {"400 to 700 nm": 18, "700 to 1350 nm": 3.2}, "mean_interband_ε2_from_800_to_2500_nm": 59}, "structure": {"cell": {"a": 5.013, "b": 8.825, "c": 10.371}, "sites": [["Sc", "8i", 0, 0, 0.1437], ["Zr", "8h", 0, 0.3319, 0], ["Cu", "8f", 0.25, 0.25, 0.25]], "relaxed_in": "r²SCAN", "starting_structure": "a calculated one from the Alexandria database"}, "ground_state": {"method": "r²SCAN", "program": "dft", "energy_above_hull_meV_per_atom": 42, "magnetic_order": "none"}, "notes_on_the_results": {"notes": ["The free electrons' plasma energy is 2.64 eV (3.0 along a, 2.6 along b and 2.3 along c). The plasmon is given for light polarised along a, where the crystal conducts best. That polarisation's ε₁ first rises through zero at 0.34 eV, but with an ε₂ of 53 that is too damped to count as a plasmon. The lowest zero that is sharp, or has little loss, is the plasmon at 14.04 eV.", "Up to 8 eV, the mean ε₂ of the transitions between bands has a local peak of 78 at 0.9 eV. For light polarised along a, the ε₂ of the transitions between bands is already over 1 at 0.3 eV, the lowest energy that is looked at, so no onset is given. A clear window, in which it stays under 1 just above the plasmon, is looked for only where the plasmon lies under 5 eV.", "The absorption of a small sphere of it in water has no strong, clear peak between 0.5 and 5 eV, but rises to 72 μm² per μm³ by 5 eV. The sphere's plasmon needs ε₁ near −3.5 and a small ε₂.", "From 3.68 eV to 4.83 eV, ε₁ is negative for one polarisation and positive for another, and that is the widest of several such stretches. But to count as hyperbolic it has to be larger in size than ε₂ in both, and no such range is 0.05 eV wide. Within that stretch it comes nearest at 4.36 eV, where ε is −3.5 + 6.8i along a, −6.0 + 9.0i along b and 1.7 + 6.1i along c."]}, "run_times": {"this_property": ["r²SCAN single point with independent-particle optics (6 atoms, 500 k-points, 250-point k-mesh for the optics, 97 bands, k·p interpolation between the k-points): 57 s on 4 vCPUs (AMD EPYC)."]}}